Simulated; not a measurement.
{"series": "A metal's adatom takes a ligand from the terrace and desorbs (the metal and its face: Nb on Nb(110); the element that it takes: Br; the atoms of that element that it already has: 3; its other ligands, which are O atoms: 0)", "what_changes": "the atoms of that element on the cell's terrace", "about": "These values are gathered from the members' own records, and the series may have further members that aren't given here. A pair of members is compared in the methods that have both. The methods disagree on it if two put it in opposite orders, each by more than any stated margin, and it's otherwise too close to tell if one is within that margin. Signs are counted likewise. A percentage is null where the mean size is within the margin. Agreement between methods doesn't show that they're right.", "quantities": [{"quantity": "the reaction energy of the ligand's uptake, to the lowest adsorbed product found, in eV", "methods_and_checks": ["Plane-wave PAW DFT on slabs in the DFT code, with no zero-point terms. A learned potential proposed the structures, r²SCAN+rVV10 converged them, and any other method is a single point on those. This sort of step hasn't been checked against measurements. In a related check of 14 measured bonds of H, O, Cl and I atoms to metals, r²SCAN+rVV10 overbound by a mean 12% (28% in the four with a halogen), where RPBE erred by 5%. RPBE has no dispersion term, so can put a state that dispersion binds, as it does a large adsorbed molecule, far too high. The methods' agreement is therefore also counted without it."], "members": [{"member": "1", "note": "Its own record lists a doubt.", "r²SCAN+rVV10": 0.2, "rev-vdW-DF2": 0.22, "RPBE": 0.27}, {"member": "4", "note": "Its own record lists a doubt. One of its adsorbed product's ligands still sits in a hollow of the terrace.", "r²SCAN+rVV10": 0.12, "rev-vdW-DF2": 0.09, "RPBE": 0.08}], "agreement": {"margin": 0.03, "all methods but RPBE": {"on_each_member's_sign": {"agree": 2, "disagree": 0}, "on_each_pair's_order": {"agree": 1, "disagree": 0}}, "all methods": {"on_each_member's_sign": {"agree": 2, "disagree": 0}, "on_each_pair's_order": {"agree": 1, "disagree": 0}}, "rev-vdW-DF2 against r²SCAN+rVV10": {"on_each_member's_sign": {"agree": 2, "disagree": 0}, "on_each_pair's_order": {"agree": 1, "disagree": 0}, "mean_difference": -0.005, "mean_absolute_difference_as_percent_of_the_mean_size": 15.6, "mean_absolute_difference_in_changes_between_members_as_percent_of_their_mean_size": 62.5}, "RPBE against r²SCAN+rVV10": {"on_each_member's_sign": {"agree": 2, "disagree": 0}, "on_each_pair's_order": {"agree": 1, "disagree": 0}, "mean_difference": 0.015, "mean_absolute_difference_as_percent_of_the_mean_size": 34.4, "mean_absolute_difference_in_changes_between_members_as_percent_of_their_mean_size": 137.5}}}, {"quantity": "the desorption energy of the lowest adsorbed product found, in eV", "methods_and_checks": ["Plane-wave PAW DFT on slabs in the DFT code, with no zero-point terms. A learned potential proposed the structures, r²SCAN+rVV10 converged them, and any other method is a single point on those. This sort of step hasn't been checked against measurements. In a related check of 14 measured bonds of H, O, Cl and I atoms to metals, r²SCAN+rVV10 overbound by a mean 12% (28% in the four with a halogen), where RPBE erred by 5%. RPBE has no dispersion term, so can put a state that dispersion binds, as it does a large adsorbed molecule, far too high. The methods' agreement is therefore also counted without it."], "members": [{"member": "1", "note": "Its own record lists a doubt.", "r²SCAN+rVV10": 6.73, "rev-vdW-DF2": 6.07, "RPBE": 3.83}, {"member": "4", "note": "Its own record lists a doubt. One of its adsorbed product's ligands still sits in a hollow of the terrace.", "r²SCAN+rVV10": 6.27, "rev-vdW-DF2": 5.66, "RPBE": 3.22}], "agreement": {"margin": 0.03, "all methods but RPBE": {"on_each_member's_sign": {"agree": 2, "disagree": 0}, "on_each_pair's_order": {"agree": 1, "disagree": 0}}, "all methods": {"on_each_member's_sign": {"agree": 2, "disagree": 0}, "on_each_pair's_order": {"agree": 1, "disagree": 0}}, "rev-vdW-DF2 against r²SCAN+rVV10": {"on_each_member's_sign": {"agree": 2, "disagree": 0}, "on_each_pair's_order": {"agree": 1, "disagree": 0}, "mean_difference": -0.635, "mean_absolute_difference_as_percent_of_the_mean_size": 9.8, "mean_absolute_difference_in_changes_between_members_as_percent_of_their_mean_size": 10.9}, "RPBE against r²SCAN+rVV10": {"on_each_member's_sign": {"agree": 2, "disagree": 0}, "on_each_pair's_order": {"agree": 1, "disagree": 0}, "mean_difference": -2.97, "mean_absolute_difference_as_percent_of_the_mean_size": 45.8, "mean_absolute_difference_in_changes_between_members_as_percent_of_their_mean_size": 32.6}}}, {"quantity": "the reaction energy, to the product in the gas, in eV", "methods_and_checks": ["Plane-wave PAW DFT on slabs in the DFT code, with no zero-point terms. A learned potential proposed the structures, r²SCAN+rVV10 converged them, and any other method is a single point on those. This sort of step hasn't been checked against measurements. In a related check of 14 measured bonds of H, O, Cl and I atoms to metals, r²SCAN+rVV10 overbound by a mean 12% (28% in the four with a halogen), where RPBE erred by 5%. RPBE has no dispersion term, so can put a state that dispersion binds, as it does a large adsorbed molecule, far too high. The methods' agreement is therefore also counted without it."], "members": [{"member": "1", "note": "Its own record lists a doubt.", "r²SCAN+rVV10": 6.93, "rev-vdW-DF2": 6.28, "RPBE": 4.1}, {"member": "4", "note": "Its own record lists a doubt. One of its adsorbed product's ligands still sits in a hollow of the terrace.", "r²SCAN+rVV10": 6.38, "rev-vdW-DF2": 5.75, "RPBE": 3.3}], "agreement": {"margin": 0.03, "all methods but RPBE": {"on_each_member's_sign": {"agree": 2, "disagree": 0}, "on_each_pair's_order": {"agree": 1, "disagree": 0}}, "all methods": {"on_each_member's_sign": {"agree": 2, "disagree": 0}, "on_each_pair's_order": {"agree": 1, "disagree": 0}}, "rev-vdW-DF2 against r²SCAN+rVV10": {"on_each_member's_sign": {"agree": 2, "disagree": 0}, "on_each_pair's_order": {"agree": 1, "disagree": 0}, "mean_difference": -0.64, "mean_absolute_difference_as_percent_of_the_mean_size": 9.6, "mean_absolute_difference_in_changes_between_members_as_percent_of_their_mean_size": 3.6}, "RPBE against r²SCAN+rVV10": {"on_each_member's_sign": {"agree": 2, "disagree": 0}, "on_each_pair's_order": {"agree": 1, "disagree": 0}, "mean_difference": -2.96, "mean_absolute_difference_as_percent_of_the_mean_size": 44.4, "mean_absolute_difference_in_changes_between_members_as_percent_of_their_mean_size": 45.5}}}]}